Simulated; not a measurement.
{"material": "amorphous SiO₂/largely crystalline HfO₂ with an oxide layer of 75% P and 25% Ta", "family": "dipole layers between amorphous silica and largely crystalline hafnia", "design": {"dopant": "Ta", "codopant": "P", "share": 75}, "added_cations_1e14_per_cm2": {"P": 5.44, "Ta": 1.81}, "method": "Learned potentials made this structure. NEP89 quenched the two films, and PET-MAD relaxed them, and then, with every mass set to 25 u, melted the middle of the stack at 5000 K, held it at 3200 K for 4.5 ps, cooled it to 1400 K in 9 ps and then to 100 K, and relaxed it. r²SCAN at 500 eV (PAW, Γ point, dipole correction) then relaxed it for up to 12 steps, towards 0.12 eV/Å. Atoms tagged 0 stayed where the potentials put them, and those tagged 2 moved as one body. The undoped stacks' and crystalline oxides' values were calculated beforehand in the DFT code, with the same PAW files. A threshold shift is the vacuum step of a blank, which is the same stack with a layer of HfO₂, less this stack's. In trials with P alone, no chain of bonds joined the silica to the hafnia in 3 of 16 cells. The shift of such a cell is that of two separate faces with the oxide between them, and not of a bonded gate stack.", "check_against_measurements": "This method missed its check: for six elements, differences between mean shifts were 0.32 V off, where 0.25 was allowed and predicting no change gives 0.44. That supports a large change's direction, and not its size. The other quantities are unchecked.", "limits": "There is no silicon channel, gate metal or fixed charge, and the layer was put at the interface by hand. The potentials have no explicit long-range electrostatics. PET-MAD's energies favour large dipoles more than r²SCAN's do, so it probably exaggerates differences between layers. The slab's free faces can set its gap. The melt's height is fixed by an assumed volume for each oxide, which the added thickness mostly repeats.", "note": "This is one small glass. Its step scatters from glass to glass by 0.6 to 1.2 V, depending on the layer, so only the mean of many is a prediction. A state's shares are as the DFT code divides it among the atoms, and another division would give other shares.", "zero_of_the_shifts": "The blank only adds HfO₂ to HfO₂, which should shift nothing, yet its vacuum step lies 0.26 ± 0.05 V from that of the stack with no layer, for an unknown cause. So the zero of these shifts is unsure by about that much, and those from the blank were mostly more negative than the measured ones.", "r2SCAN": {"vacuum_step_hafnia_less_silica_eV": -0.035, "slab_gap_eV": 3.868, "highest_filled_state_shares": {"Si": 0.0, "O": 0.94, "Hf": 0.02, "P": 0.04, "Ta": 0.0}, "lowest_empty_state_shares": {"Si": 0.03, "O": 0.34, "Hf": 0.0, "P": 0.01, "Ta": 0.61}, "threshold_shift_V": -1.878, "largest_force_left_eV_per_angstrom": 0.09, "dopants": {"P": {"effective_coordination_number": 3.9, "oxygen_bond_angstrom": 1.536, "share_of_its_oxygens_on_Si": 0.13, "share_of_its_oxygens_on_Hf": 0.57}, "Ta": {"effective_coordination_number": 5.05, "oxygen_bond_angstrom": 1.943, "share_of_its_oxygens_on_Si": 0.45, "share_of_its_oxygens_on_Hf": 0.09}}, "Si_O_Si_bridges": 43, "oxygens_on_one_Si": 9, "O_O_bonds": 0}, "structure_from_the_learned_potentials": {"cell_angstrom": [10.5, 10.5, 30.0], "elements": "Si Si O O O O Si Si O Si Si Si O O Si O O O O O Si Si Si O Si Si O O Si Si O Si O O O O O Si Si O O O O O O O O O O O Si O Si O O O Si O O O Si O O O O O O O O Si Si O O O O O O O O Hf Hf O Hf Hf O O Hf O O Hf Hf O O O Hf O O O O O O O Hf O O Hf Hf Hf Hf O O Hf Hf O O O Hf Hf O O O O O O Hf O O Hf Hf O O O O Hf O O Hf O O O Hf O Hf O O O O O O O P Ta O O O O P O O O O O O O O O Ta O P P P P", "tags": "0101000101110111110101010110000011101111000110111011010110100001100110101222221122222221122112121212111111122221122122211121221212122111112211111111111111111111111111111111", "positions_angstrom": [[0.085, 1.847, 6.203], [1.216, 8.389, 9.333], [5.733, 1.923, 8.866], [10.03, 6.61, 14.208], [9.48, 2.924, 5.572], [9.494, 8.159, 6.143], [8.336, 3.964, 6.199], [2.504, 8.652, 12.089], [6.788, 7.422, 5.913], [2.825, 4.281, 10.548], [6.861, 2.313, 9.97], [4.757, 9.206, 13.778], [6.843, 3.628, 5.624], [3.493, 7.359, 11.868], [4.525, 6.767, 10.828], [1.499, 5.043, 9.979], [4.085, 5.307, 10.413], [8.68, 1.669, 15.096], [8.656, 5.58, 6.094], [6.031, 3.95, 12.659], [0.212, 9.227, 6.494], [10.48, 4.755, 10.545], [4.4, 2.756, 8.47], [0.277, 1.931, 13.402], [8.275, 7.118, 6.575], [8.868, 7.222, 9.673], [1.964, 9.124, 10.608], [4.267, 8.167, 5.132], [3.259, 9.254, 5.882], [3.869, 7.798, 8.25], [1.657, 8.867, 5.771], [5.261, 3.991, 5.885], [2.549, 3.691, 12.015], [9.231, 5.676, 9.999], [1.316, 8.065, 12.991], [4.216, 2.88, 5.26], [6.054, 6.405, 11.54], [6.73, 2.48, 12.791], [8.522, 6.139, 13.919], [3.425, 3.071, 9.69], [1.594, 2.156, 5.654], [10.28, 0.24, 6.007], [2.362, 7.375, 8.678], [4.79, 7.787, 9.604], [3.444, 9.709, 12.911], [8.092, 7.309, 8.195], [8.245, 1.723, 9.388], [2.897, 3.083, 14.536], [6.999, 3.975, 10.307], [3.715, 9.208, 7.452], [6.89, 4.867, 11.671], [7.889, 7.961, 10.784], [5.203, 6.975, 5.811], [8.199, 5.377, 12.449], [8.313, 3.641, 7.779], [0.173, 4.642, 12.124], [6.995, 7.812, 12.13], [0.012, 2.103, 7.804], [10.352, 7.802, 9.956], [4.516, 6.73, 7.25], [3.172, 1.799, 5.931], [5.078, 5.465, 5.185], [3.427, 1.845, 7.542], [8.522, 7.588, 16.448], [10.074, 3.34, 9.936], [3.462, 0.288, 5.374], [4.916, 3.97, 7.497], [6.183, 1.895, 14.125], [6.468, 1.665, 11.41], [9.313, 2.744, 8.673], [1.068, 7.065, 14.249], [0.502, 9.185, 8.113], [3.795, 3.973, 19.19], [4.304, 4.244, 23.056], [1.827, 2.488, 24.813], [4.636, 5.993, 24.867], [9.886, 2.486, 24.868], [1.827, 5.991, 24.814], [7.728, 7.534, 13.504], [9.45, 2.2, 19.589], [3.193, 9.49, 23.34], [7.076, 9.492, 24.812], [5.781, 7.739, 24.442], [0.53, 4.235, 24.443], [4.304, 0.741, 23.056], [1.776, 7.741, 22.855], [0.529, 7.737, 24.442], [2.69, 9.472, 21.135], [5.384, 9.373, 20.914], [0.532, 0.736, 24.443], [8.444, 9.489, 23.34], [0.645, 2.729, 20.593], [8.246, 2.397, 21.281], [9.556, 0.738, 23.055], [3.901, 9.325, 19.192], [7.026, 7.737, 22.855], [3.049, 2.501, 21.281], [1.827, 9.488, 24.813], [10.155, 7.913, 20.429], [7.078, 5.992, 24.815], [7.851, 5.373, 15.134], [9.985, 3.816, 14.479], [6.992, 4.005, 20.615], [1.839, 7.744, 15.564], [8.3, 3.819, 19.152], [1.732, 7.584, 20.758], [2.145, 4.18, 20.559], [3.193, 5.992, 23.341], [5.779, 0.739, 24.443], [4.635, 9.489, 24.867], [7.074, 2.488, 24.812], [4.678, 5.656, 18.348], [9.082, 9.45, 19.387], [9.887, 5.987, 24.865], [1.776, 4.24, 22.857], [8.057, 9.58, 21.249], [8.443, 2.486, 23.341], [8.444, 5.987, 23.34], [4.633, 2.493, 24.868], [0.028, 0.297, 20.029], [8.067, 0.713, 19.178], [9.888, 9.321, 17.559], [9.554, 4.235, 23.056], [5.407, 0.261, 18.904], [3.193, 2.492, 23.34], [7.026, 0.739, 22.856], [7.589, 8.131, 19.164], [5.778, 4.241, 24.444], [6.62, 0.522, 20.646], [7.024, 4.241, 22.857], [5.876, 5.646, 20.379], [1.776, 0.742, 22.855], [9.554, 7.738, 23.053], [8.258, 5.74, 17.082], [5.823, 2.455, 20.162], [2.952, 6.011, 21.156], [6.43, 7.649, 20.614], [10.046, 4.794, 16.859], [4.305, 7.741, 23.054], [9.886, 9.487, 24.867], [1.778, 0.932, 20.747], [2.289, 8.083, 19.027], [4.541, 2.021, 18.443], [6.443, 5.356, 17.702], [1.678, 3.828, 16.382], [9.399, 6.227, 18.806], [6.069, 1.79, 16.945], [5.784, 8.8, 12.511], [8.418, 6.094, 21.122], [4.904, 7.558, 19.142], [9.131, 9.003, 16.248], [6.822, 0.861, 15.605], [2.991, 0.819, 19.165], [0.423, 5.737, 20.838], [4.172, 7.98, 14.733], [3.706, 6.623, 16.798], [9.671, 6.41, 20.249], [4.229, 4.102, 16.564], [1.791, 5.591, 14.077], [3.253, 1.875, 16.772], [8.384, 2.613, 12.857], [0.06, 2.573, 17.871], [3.582, 9.126, 16.948], [7.839, 9.943, 16.356], [9.878, 9.206, 15.002], [1.297, 4.606, 18.695], [1.324, 3.858, 13.486], [5.548, 10.12, 14.822], [9.455, 2.445, 14.014], [0.6, 3.951, 17.519], [3.326, 7.906, 16.096], [3.13, 3.208, 16.058]]}, "structure_after_r2SCAN": {"cell_angstrom": [10.5, 10.5, 30.0], "elements": "Si Si O O O O Si Si O Si Si Si O O Si O O O O O Si Si Si O Si Si O O Si Si O Si O O O O O Si Si O O O O O O O O O O O Si O Si O O O Si O O O Si O O O O O O O O Si Si O O O O O O O O Hf Hf O Hf Hf O O Hf O O Hf Hf O O O Hf O O O O O O O Hf O O Hf Hf Hf Hf O O Hf Hf O O O Hf Hf O O O O O O Hf O O Hf Hf O O O O Hf O O Hf O O O Hf O Hf O O O O O O O P Ta O O O O P O O O O O O O O O Ta O P P P P", "tags": "0101000101110111110101010110000011101111000110111011010110100001100110101222221122222221122112121212111111122221122122211121221212122111112211111111111111111111111111111111", "positions_angstrom": [[0.085, 1.847, 6.203], [1.196, 8.369, 9.331], [5.733, 1.923, 8.866], [9.918, 6.528, 14.191], [9.48, 2.924, 5.572], [9.494, 8.159, 6.143], [8.336, 3.964, 6.199], [2.426, 8.577, 12.081], [6.788, 7.422, 5.913], [2.783, 4.26, 10.533], [6.851, 2.282, 9.972], [4.664, 9.114, 13.741], [6.843, 3.628, 5.624], [3.431, 7.302, 11.841], [4.483, 6.738, 10.81], [1.474, 5.025, 9.92], [4.041, 5.286, 10.376], [8.523, 1.704, 15.071], [8.656, 5.58, 6.094], [5.922, 3.895, 12.616], [0.212, 9.227, 6.494], [10.462, 4.755, 10.51], [4.4, 2.756, 8.47], [0.124, 1.914, 13.434], [8.275, 7.118, 6.575], [8.843, 7.203, 9.672], [1.918, 9.098, 10.61], [4.267, 8.167, 5.132], [3.259, 9.254, 5.882], [3.869, 7.798, 8.25], [1.657, 8.867, 5.771], [5.261, 3.991, 5.885], [2.471, 3.676, 11.992], [9.209, 5.653, 9.951], [1.233, 7.929, 12.931], [4.216, 2.88, 5.26], [6.002, 6.357, 11.511], [6.585, 2.409, 12.762], [8.417, 6.051, 13.896], [3.413, 3.054, 9.683], [1.594, 2.156, 5.654], [10.28, 0.24, 6.007], [2.362, 7.375, 8.678], [4.779, 7.777, 9.606], [3.349, 9.642, 12.902], [8.092, 7.309, 8.195], [8.244, 1.714, 9.384], [2.74, 2.861, 14.424], [6.958, 3.937, 10.29], [3.715, 9.208, 7.452], [6.815, 4.811, 11.658], [7.846, 7.923, 10.772], [5.203, 6.975, 5.811], [8.126, 5.316, 12.408], [8.313, 3.641, 7.779], [0.133, 4.665, 12.08], [6.934, 7.762, 12.106], [0.012, 2.103, 7.804], [10.328, 7.78, 9.938], [4.516, 6.73, 7.25], [3.172, 1.799, 5.931], [5.078, 5.465, 5.185], [3.427, 1.845, 7.542], [8.362, 7.471, 16.293], [10.07, 3.32, 9.939], [3.462, 0.288, 5.374], [4.916, 3.97, 7.497], [6.03, 1.811, 14.088], [6.371, 1.604, 11.368], [9.313, 2.744, 8.673], [0.954, 6.969, 14.217], [0.502, 9.185, 8.113], [3.538, 3.542, 19.085], [3.974, 3.718, 22.933], [1.498, 1.963, 24.69], [4.307, 5.468, 24.744], [9.556, 1.961, 24.745], [1.498, 5.465, 24.691], [7.647, 7.465, 13.478], [9.136, 1.721, 19.474], [2.864, 8.965, 23.218], [6.747, 8.966, 24.689], [5.452, 7.214, 24.319], [0.2, 3.71, 24.32], [3.974, 0.216, 22.934], [1.446, 7.216, 22.732], [0.199, 7.211, 24.319], [2.401, 8.972, 21.01], [5.112, 8.903, 20.783], [0.202, 0.211, 24.32], [8.115, 8.964, 23.217], [0.354, 2.232, 20.424], [7.906, 1.829, 21.162], [9.226, 0.212, 22.932], [3.66, 8.882, 19.114], [6.697, 7.211, 22.732], [2.739, 2.003, 21.145], [1.498, 8.963, 24.69], [9.907, 7.432, 20.343], [6.748, 5.466, 24.692], [7.644, 5.295, 15.055], [9.755, 3.874, 14.296], [6.672, 3.521, 20.54], [1.743, 7.647, 15.504], [8.009, 3.347, 19.131], [1.484, 7.087, 20.625], [1.862, 3.685, 20.398], [2.863, 5.467, 23.218], [5.449, 0.214, 24.32], [4.306, 8.964, 24.744], [6.744, 1.963, 24.689], [4.427, 5.267, 18.185], [8.817, 8.964, 19.287], [9.557, 5.462, 24.742], [1.447, 3.714, 22.734], [7.708, 8.995, 21.083], [8.113, 1.961, 23.218], [8.114, 5.462, 23.217], [4.304, 1.968, 24.746], [-0.296, -0.206, 20.002], [7.778, 0.202, 19.066], [9.73, 9.1, 17.497], [9.224, 3.71, 22.934], [5.139, -0.163, 18.795], [2.864, 1.966, 23.217], [6.696, 0.213, 22.733], [7.404, 7.532, 18.945], [5.449, 3.715, 24.321], [6.337, 0.072, 20.533], [6.694, 3.716, 22.734], [5.63, 5.188, 20.217], [1.447, 0.216, 22.733], [9.225, 7.213, 22.93], [7.988, 5.636, 17.026], [5.493, 1.985, 20.095], [2.667, 5.498, 21.035], [6.208, 7.197, 20.457], [9.608, 4.357, 16.766], [3.975, 7.216, 22.931], [9.556, 8.962, 24.744], [1.469, 0.434, 20.635], [2.1, 7.54, 18.897], [4.213, 1.578, 18.41], [6.2, 5.029, 17.517], [1.238, 3.364, 16.139], [9.225, 5.753, 18.707], [5.832, 1.588, 16.941], [5.704, 8.733, 12.473], [8.158, 5.617, 20.999], [4.711, 7.14, 19.002], [9.024, 8.867, 16.146], [6.682, 0.781, 15.576], [2.678, 0.338, 19.042], [0.158, 5.228, 20.733], [4.086, 7.861, 14.653], [3.62, 6.407, 16.626], [9.426, 5.931, 20.162], [3.762, 3.946, 16.495], [1.669, 5.479, 14.109], [3.007, 1.607, 16.664], [8.238, 2.518, 12.784], [-0.326, 2.116, 17.709], [3.471, 8.896, 16.915], [7.774, 9.864, 16.207], [9.838, 9.086, 14.943], [1.01, 4.095, 18.495], [1.202, 3.775, 13.458], [5.441, 10.021, 14.793], [9.28, 2.455, 13.97], [0.197, 3.503, 17.357], [3.239, 7.716, 16.008], [2.804, 2.932, 15.962]]}, "run_times": ["melt and quench of 2 cells with the learned potential PET-MAD, 64 runs (172 atoms): 2,113 to 5,304 s each on 4 vCPUs (AMD EPYC, Intel Xeon).", "r²SCAN relaxation, 128 runs (172 atoms): 117 to 1,075 s each on 16 vCPUs (AMD EPYC, Intel Xeon).", "HSE06 single point, 4 runs (172 atoms): 440 to 732 s each on 16 vCPUs (AMD EPYC, Intel Xeon)."]}